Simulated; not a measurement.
{"material": "amorphous Si₇₃C₂₇ at 2.321 g/cm³", "family": "covalent amorphous films", "design": {"base": "Si", "second": "C", "second_percent": 27, "third": null, "third_percent": 0, "fourth": null, "fourth_percent": 0, "packing": 95}, "nominal_atomic_percent": {"C": 27.0, "Si": 73.0}, "method": "One cell of this glass, which learned potentials quenched from the melt and DFT then relaxed. One cell's values scatter about the glass's. Springs hindered gas molecules from forming while it was hot, and where there is Si they also hinder any O from bonding to C or H. The density is an input. So fast a quench leaves far more dangling bonds than a real film has, and the composition may really crystallise or unmix. VASP then calculated the cells in r²SCAN+rVV10 at one k-point, without spin. A cell counts as relaxed if no force is over 0.15 eV/Å. A learned potential proposes how the ions follow a strain or a field, and directions in which it slides are pinned. That can leave one cell's modulus a fifth too high. The moduli are Voigt's averages, an upper bound. Neighbours are counted within 0.4 Å of the sum of their covalent radii but not across four-membered rings, and their means are over the atoms other than hydrogen. The mean bond length averages each kind of bond's median, and leaves out bonds to hydrogen. The formation energy is from the elements' crystals and molecules, whose runs had their own cutoff and k-meshes, with no correction. The electrons' responses are plain r²SCAN's. The spectrum is of independent electrons on a finer mesh, with the empty bands raised by HSE06's shift. The index is at 633 nm, from ε∞ in a finite field, with that spectrum's dispersion. A defect's absorption can pull a cell's index below √ε∞.", "check_against_measurements": {"summary": "Against measurements on deposited films, at their measured densities, this method's mean error, and its root-mean-square error in a change, were: Young's modulus 15% high and 31% (9 cases, and 4 with no value); index 31% high and 76% (10 cases, and 7 with no value); dielectric constant κ 4% low and 23% (13 cases, and 1 with no value). Over amorphous materials of all sorts, they were 1% high and 2% for 50 bond lengths, and 1% high and 13% for 53 coordination numbers. The index did no better than predicting no change. No formation energy or thermal conductivity was compared.", "properties": {"Young's modulus": {"bar": "missed, with an error in a change of 31%, against a bar of 22% and 143% for predicting no change", "least_change_taken_as_resolved": "37%"}, "dielectric constant κ": {"bar": "missed, with an error in a change of 23%, against a bar of 15% and 40% for predicting no change", "least_change_taken_as_resolved": "27%"}, "mean bond length": {"bar": "missed, with an error in a change of 2.7% among films, against a bar of 2% and 22% for predicting no change", "least_change_taken_as_resolved": "4%"}, "mean coordination number": {"bar": "missed, with an error in a change of 13% (15% among films), against a bar of 10% and 69% for predicting no change", "least_change_taken_as_resolved": "17%"}}, "failed": {"refractive index": "an error in a change of 76%, against a bar of 3.5% and 18% for predicting no change"}}, "atoms_in_the_cell": {"C": 27, "Si": 73}, "density_g_per_cm3": 2.321, "youngs_modulus_gpa": 134.049, "mean_coordination": 3.9, "mean_bond_length_angstrom": 2.136, "formation_energy_ev_per_atom": 0.282, "pressure_gpa": -4.008, "bulk_modulus_gpa": 73.132, "shear_modulus_gpa": 56.11, "hse06_gap_between_levels_at_gamma_ev": 0.483, "failures": ["It gave no response to a field. Its gap in r²SCAN is under 0.25 eV, which is too narrow for a finite field."], "structure_from_the_learned_potential": {"cubic_cell_side_angstrom": 11.932, "positions_angstrom": {"C": [[9.482, 7.214, 2.543], [6.292, 7.047, 11.093], [7.969, 4.627, 3.629], [10.063, 9.325, 4.791], [10.893, 4.602, 8.053], [8.233, 1.957, 1.568], [10.506, 5.658, 4.883], [7.171, 8.996, 3.251], [0.529, 3.712, 5.503], [9.973, 9.959, 7.978], [6.638, 1.086, 5.728], [10.829, 3.417, 2.763], [9.292, 7.836, 10.352], [9.388, 2.758, 5.378], [8.128, 4.964, 9.714], [7.644, 7.687, 8.179], [11.515, 1.777, 7.718], [8.56, 2.29, 8.159], [8.503, 4.925, 0.8], [7.296, 9.994, 6.203], [10.819, 7.491, 7.408], [5.53, 5.867, 6.818], [9.466, 0.115, 6.037], [3.428, 2.177, 7.951], [8.567, 5.153, 6.842], [7.755, 7.194, 5.137], [7.492, 11.763, 8.614]], "Si": [[1.631, 4.362, 10.253], [5.312, 3.728, 10.852], [7.355, 6.471, 6.823], [7.818, 4.074, 11.222], [8.082, 8.174, 1.797], [2.904, 4.139, 3.504], [0.935, 8.22, 11.633], [2.538, 6.152, 11.624], [8.435, 0.474, 2.616], [7.015, 6.272, 0.882], [10.811, 8.376, 3.243], [0.659, 0.262, 7.702], [5.62, 10.64, 0.843], [8.832, 3.595, 2.191], [4.173, 5.711, 8.182], [6.363, 8.95, 7.511], [10.814, 7.003, 11.05], [0.878, 10.583, 6.021], [10.705, 11.153, 4.862], [11.77, 5.538, 9.427], [3.435, 11.029, 6.328], [9.858, 1.742, 6.883], [4.976, 3.278, 2.913], [11.559, 9.759, 1.357], [8.924, 6.195, 4.039], [0.283, 3.476, 7.348], [10.929, 9.108, 6.497], [8.185, 8.976, 4.879], [5.788, 4.029, 6.463], [1.179, 2.01, 10.653], [1.362, 9.326, 9.504], [8.012, 4.011, 5.481], [6.929, 1.409, 7.672], [2.547, 6.811, 6.829], [1.689, 5.284, 5.163], [1.887, 2.272, 0.927], [5.233, 2.227, 5.051], [6.31, 9.064, 11.174], [0.664, 7.409, 8.196], [6.574, 10.738, 2.97], [11.233, 10.634, 9.293], [7.751, 6.736, 9.849], [2.525, 0.894, 9.001], [5.958, 10.555, 9.251], [9.431, 8.269, 8.53], [4.353, 2.293, 0.707], [11.736, 4.944, 2.084], [7.73, 1.773, 11.759], [3.261, 1.468, 6.129], [10.305, 5.832, 6.723], [5.184, 2.754, 8.478], [9.997, 6.067, 1.082], [3.473, 10.691, 8.751], [6.047, 11.206, 5.357], [11.118, 1.164, 9.535], [8.67, 1.061, 9.621], [1.977, 4.585, 1.389], [0.033, 6.405, 3.943], [5.593, 0.605, 11.508], [0.119, 1.903, 2.642], [4.721, 6.033, 10.561], [10.783, 3.803, 4.609], [6.175, 7.465, 4.11], [8.946, 4.15, 8.342], [1.586, 2.446, 4.583], [8.562, 10.946, 7.255], [2.582, 3.846, 8.177], [6.298, 5.271, 2.931], [4.794, 7.53, 6.147], [8.653, 9.16, 11.581], [10.262, 10.883, 11.599], [10.851, 11.776, 2.576], [8.405, 1.173, 4.878]]}}, "structure_relaxed_by_dft": {"cubic_cell_side_angstrom": 11.932, "positions_angstrom": {"C": [[9.479, 7.185, 2.55], [6.258, 7.035, 11.107], [7.965, 4.61, 3.635], [10.045, 9.328, 4.776], [10.891, 4.613, 8.065], [8.254, 1.947, 1.583], [10.511, 5.657, 4.888], [7.146, 8.975, 3.244], [0.525, 3.728, 5.51], [9.97, 9.969, 7.969], [6.635, 1.096, 5.733], [10.836, 3.421, 2.761], [9.251, 7.865, 10.356], [9.384, 2.754, 5.366], [8.134, 4.98, 9.71], [7.61, 7.708, 8.181], [11.545, 1.777, 7.688], [8.587, 2.292, 8.162], [8.508, 4.92, 0.8], [7.275, 10.003, 6.189], [10.786, 7.489, 7.409], [5.52, 5.872, 6.818], [9.475, 0.118, 6.024], [3.452, 2.209, 7.968], [8.562, 5.154, 6.838], [7.751, 7.179, 5.142], [7.518, 11.765, 8.611]], "Si": [[1.606, 4.378, 10.259], [5.321, 3.767, 10.823], [7.348, 6.467, 6.833], [7.812, 4.059, 11.209], [8.063, 8.123, 1.822], [2.894, 4.102, 3.511], [0.927, 8.173, 11.612], [2.534, 6.143, 11.643], [8.438, 0.469, 2.624], [7.002, 6.231, 0.889], [10.8, 8.346, 3.257], [0.728, 0.297, 7.671], [5.74, 10.698, 0.828], [8.844, 3.607, 2.208], [4.126, 5.735, 8.166], [6.335, 8.969, 7.507], [10.778, 7.016, 11.062], [0.851, 10.581, 6.011], [10.683, 11.147, 4.834], [11.768, 5.56, 9.436], [3.413, 11.053, 6.367], [9.869, 1.745, 6.878], [4.97, 3.265, 2.911], [11.642, 9.705, 1.417], [8.923, 6.172, 4.05], [0.299, 3.495, 7.353], [10.91, 9.098, 6.495], [8.169, 8.961, 4.876], [5.792, 4.037, 6.451], [1.185, 2.042, 10.669], [1.324, 9.316, 9.507], [8.005, 4.011, 5.488], [6.951, 1.421, 7.674], [2.518, 6.842, 6.808], [1.698, 5.301, 5.164], [1.923, 2.255, 0.938], [5.223, 2.243, 5.056], [6.232, 9.033, 11.163], [0.644, 7.414, 8.194], [6.567, 10.728, 2.992], [11.223, 10.647, 9.286], [7.712, 6.746, 9.841], [2.54, 0.922, 9.032], [5.966, 10.583, 9.259], [9.398, 8.284, 8.525], [4.381, 2.294, 0.671], [11.754, 4.964, 2.078], [7.822, 1.778, 11.746], [3.252, 1.501, 6.142], [10.296, 5.828, 6.722], [5.224, 2.763, 8.473], [10.008, 6.05, 1.074], [3.444, 10.701, 8.806], [6.027, 11.227, 5.37], [11.167, 1.178, 9.494], [8.717, 1.047, 9.604], [1.984, 4.567, 1.405], [0.046, 6.412, 3.943], [5.69, 0.607, 11.405], [0.129, 1.907, 2.654], [4.683, 6.037, 10.541], [10.782, 3.811, 4.609], [6.173, 7.448, 4.113], [8.969, 4.161, 8.338], [1.576, 2.447, 4.604], [8.561, 10.949, 7.235], [2.578, 3.877, 8.204], [6.283, 5.253, 2.929], [4.763, 7.519, 6.104], [8.578, 9.137, 11.646], [10.289, 10.681, 11.637], [10.898, 11.777, 2.526], [8.405, 1.172, 4.885]]}}, "run_times": ["melt and quenches on learned NEPs in LAMMPS, and an anneal on PET-MAD-S 1.6, 6 runs (100 atoms): 2,210 to 5,058 s each on 4 vCPUs (AMD EPYC, Intel Xeon).", "r²SCAN+rVV10 relaxation in VASP, 5 runs (100 atoms): 379 to 840 s each on 16 vCPUs (AMD EPYC, Intel Xeon).", "a step, with no result, 3 runs: 52 to 150 s each on 16 vCPUs (AMD EPYC, Intel Xeon).", "r²SCAN+rVV10 elastic constants in VASP, 5 runs (100 atoms): 679 to 1,589 s each on 16 vCPUs (AMD EPYC, Intel Xeon).", "HSE06 levels in VASP, 3 runs (100 atoms): 100 to 148 s each on 16 vCPUs (AMD EPYC).", "r²SCAN optical spectrum in VASP, 3 runs (100 atoms): 627 to 825 s each on 16 vCPUs (AMD EPYC, Intel Xeon)."]}